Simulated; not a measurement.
{"formula": "CsLu2Cu3Se5", "space_group": "Cmcm", "property": "band gap", "method": {"name": "HSE06, without phonons or spin–orbit coupling, but for the values that name the coupling", "program": "dft", "known_error": "In our tests on 80 compounds of Cu or Ag, HSE06 missed the measured gap by 0.35 eV on average, and was usually too narrow."}, "notes": ["Coordinates of k are in the reciprocal axes of the conventional cell."], "structure": {"cell": {"a": 4.068, "b": 14.576, "c": 17.123}, "sites": [["Cs", "4c", 0, 0.0608, 0.25], ["Lu", "8f", 0, 0.1936, 0.5922], ["Cu", "4c", 0, 0.3447, 0.25], ["Cu", "8f", 0, 0.4195, 0.5328], ["Se", "4c", 0, 0.762, 0.25], ["Se", "8f", 0, 0.1694, 0.0686], ["Se", "8f", 0, 0.4357, 0.1124]], "relaxed_in": "r²SCAN", "starting_structure": "a measured one from the Crystallography Open Database"}, "values": {"band_gap_eV": 2.16, "gap_type": "indirect", "valence_top_at": "Γ", "conduction_bottom_at": "zone-boundary point k = (0, 1, 0)", "least_direct_gap_eV": 2.29, "least_direct_gap_at": "zone-boundary point k = (0, 1, 0)", "band_gap_with_spin_orbit_eV": 2.11}, "ground_state": {"method": "r²SCAN", "program": "dft", "energy_above_hull_meV_per_atom": 14, "band_gap_eV": 1.53, "magnetic_order": "none"}, "notes_on_the_results": {"notes": ["The gap with spin–orbit coupling is HSE06's, less the 0.05 eV that the coupling takes from the gap in r²SCAN on this structure."]}, "run_times": {"this_property": ["HSE06 single point with band energies (22 atoms, 20 k-points, bands at 4 k-points): 47 s on 16 vCPUs (AMD EPYC).", "r²SCAN+SOC single point with band energies (22 atoms, 20 k-points, with a search for the band edges over many further k-points): 74 s on 16 vCPUs (AMD EPYC).", "Together these used 32 vCPU-minutes.", "Of these, the runs added for a study of the band edges with spin–orbit coupling (methods run: r²SCAN+SOC) used 20 vCPU-minutes.", "A calculation may also rest on runs that weren't added for it."]}}